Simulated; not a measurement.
{"material": "amorphous SiO₂/largely crystalline HfO₂ with an oxide layer of Sn, at 3.6×10¹⁴ cations/cm²", "family": "thinner and thicker dipole layers between amorphous silica and largely crystalline hafnia", "design": {"dopant": "Sn", "codopant": null, "share": 50, "cations": 4}, "added_cations_1e14_per_cm2": {"Sn": 3.63}, "method": "Learned potentials made this structure. NEP89 quenched the two films, and PET-MAD relaxed them, and then, with every mass set to 25 u, melted the middle of the stack at 5000 K, held it at 3200 K for 4.5 ps, cooled it to 1400 K in 9 ps and then to 100 K, and relaxed it. r²SCAN at 500 eV (PAW, Γ point, dipole correction) then relaxed it for up to 12 steps, towards 0.12 eV/Å. Atoms tagged 0 stayed where the potentials put them, and those tagged 2 moved as one body. The undoped stacks' and crystalline oxides' values were calculated beforehand in the DFT code, with the same PAW files. A threshold shift is the vacuum step of a blank, which is the same stack with a layer of HfO₂, less this stack's. The blank's layer has as many cations as this one. What HSE06 adds to the blank is taken from a blank with eight. No cell was tested for whether bonds still join the silica to the hafnia.", "check_against_measurements": "At this dose the method failed its check. With La, Al and Y, mean shifts from the blank were 0.165 V off, where predicting no shift gives 0.166, though the three came out in the measured order. From the stack with no layer, which wasn't the check's zero, they were 0.05 V off. The measured values were interpolated or scaled from other doses, and the other elements and quantities are unchecked at this one. No measured shift was compared for Sn.", "limits": "There is no silicon channel, gate metal or fixed charge, and the layer was put at the interface by hand. The potentials have no explicit long-range electrostatics. PET-MAD's energies favour large dipoles more than r²SCAN's do, so it probably exaggerates differences between layers. The slab's free faces can set its gap. The melt's height is fixed by an assumed volume for each oxide, which the added thickness mostly repeats.", "note": "This is one small glass. Its step scatters from glass to glass by 0.6 to 1.2 V, depending on the layer, so only the mean of many is a prediction. A state's shares are as the DFT code divides it among the atoms, and another division would give other shares.", "zero_of_the_shifts": "The blank only adds HfO₂ to HfO₂, which should shift nothing, yet its vacuum step lies 0.21 ± 0.05 V from that of the stack with no layer, for an unknown cause. So the zero of these shifts is unsure by about that much, and those from the blank were mostly more negative than the measured ones. This layer's mean shift is negative from the blank and positive from the stack with no layer, so the calculation doesn't show which way it moves a threshold.", "threshold_shift_of_all_cells_V": {"mean": -0.082, "standard_error": 0.066, "cells": 118, "mean_from_the_stack_with_no_layer": 0.111}, "r2SCAN": {"vacuum_step_hafnia_less_silica_eV": -1.425, "slab_gap_eV": 3.226, "highest_filled_state_shares": {"O": 0.95, "Si": 0.01, "Hf": 0.03, "Sn": 0.01}, "lowest_empty_state_shares": {"O": 0.56, "Si": 0.02, "Hf": 0.09, "Sn": 0.33}, "threshold_shift_V": 0.237, "largest_force_left_eV_per_angstrom": 0.084, "dopants": {"Sn": {"effective_coordination_number": 4.81, "oxygen_bond_angstrom": 2.018, "share_of_its_oxygens_on_Si": 0.37, "share_of_its_oxygens_on_Hf": 0.74}}, "Si_O_Si_bridges": 39, "oxygens_on_one_Si": 18, "O_O_bonds": 0}, "structure_from_the_learned_potentials": {"cell_angstrom": [10.5, 10.5, 28.0], "elements": "O O O O O O Si O O O O O Si Si O O Si O O Si O O Si Si O O O Si O Si Si O O O O O Si O O O Si O O Si Si Si O Si Si Si Si Si O O Si Si O O O O O Si O O Si O O O O O O O Hf O Hf Hf O Hf Hf Hf O Hf O O O O O O O Hf Hf O Hf Hf O O O O Hf O O O Hf O O O O Hf O O O O O Hf O O O Hf Hf Hf O Hf O O O Hf Hf O O O O O O O O O O Hf Hf O O O Hf O O O Sn Sn O O O O O O Sn Sn", "tags": "110111010000111101000011111101010110011010100010111110011111100110000001211121212222122121212111212211212112111221112111122221221122122221211122111111111111", "positions_angstrom": [[9.617, 3.578, 11.844], [4.673, 1.975, 15.146], [5.738, 10.232, 6.375], [9.925, 0.915, 13.564], [1.733, 2.936, 12.486], [1.346, 10.402, 12.244], [6.43, 6.566, 7.603], [10.498, 7.426, 12.582], [1.25, 0.537, 7.488], [0.655, 1.933, 5.368], [3.642, 8.702, 6.813], [6.142, 5.999, 9.125], [4.919, 6.785, 15.687], [5.18, 6.892, 10.085], [10.041, 1.389, 9.186], [6.388, 0.048, 10.444], [0.728, 7.141, 8.004], [2.285, 1.898, 9.498], [9.621, 7.134, 5.457], [8.644, 1.46, 8.342], [10.139, 5.967, 7.761], [3.02, 0.403, 5.695], [0.869, 0.25, 13.761], [1.349, 4.919, 15.189], [5.012, 9.532, 18.662], [1.708, 9.489, 18.765], [6.174, 8.04, 10.666], [0.577, 4.054, 12.399], [0.461, 9.756, 5.262], [4.834, 9.124, 13.882], [0.999, 1.764, 8.524], [1.122, 5.374, 11.597], [2.16, 6.698, 7.352], [0.732, 7.219, 9.681], [4.592, 6.107, 11.338], [4.944, 6.432, 6.889], [1.363, 0.512, 5.871], [7.524, 2.256, 9.266], [8.327, 9.484, 11.84], [7.773, 0.113, 8.116], [3.69, 1.06, 9.66], [8.379, 9.39, 5.946], [7.07, 4.527, 11.764], [7.14, 9.61, 7.003], [4.124, 10.233, 6.752], [3.674, 7.267, 7.524], [7.872, 0.728, 15.244], [10.28, 2.947, 6.352], [0.966, 6.999, 11.313], [6.778, 9.318, 11.389], [2.618, 9.523, 11.8], [8.06, 3.398, 12.325], [8.02, 3.448, 13.961], [0.056, 8.493, 7.408], [9.87, 8.713, 5.956], [6.53, 1.659, 10.415], [4.548, 7.584, 14.304], [2.285, 7.971, 11.529], [1.92, 1.124, 14.695], [10.295, 10.358, 17.21], [0.26, 4.357, 14.036], [9.252, 5.818, 6.405], [8.962, 2.128, 6.89], [4.93, 2.024, 10.172], [7.622, 7.074, 14.875], [9.746, 4.379, 5.761], [3.961, 7.389, 9.119], [6.796, 8.162, 7.666], [7.65, 5.815, 6.81], [4.055, 0.388, 8.246], [0.745, 3.134, 7.668], [3.398, 10.284, 10.614], [5.136, 6.809, 21.208], [8.879, 7.059, 19.036], [1.789, 0.299, 17.242], [5.559, 5.253, 12.787], [5.135, 2.925, 22.681], [6.789, 3.138, 18.627], [3.386, 4.221, 22.311], [8.986, 3.99, 15.591], [1.636, 2.926, 22.683], [6.887, 9.472, 22.309], [10.386, 0.442, 20.923], [6.886, 2.972, 20.727], [1.641, 6.44, 14.831], [5.138, 8.177, 22.679], [5.136, 0.118, 22.733], [5.055, 5.276, 15.019], [3.384, 2.97, 20.726], [3.296, 3.103, 18.636], [3.386, 9.472, 22.309], [8.506, 8.457, 14.657], [6.884, 4.221, 22.311], [0.023, 7.582, 14.604], [3.902, 6.966, 16.88], [0.742, 9.387, 14.659], [3.386, 0.444, 20.919], [6.854, 9.678, 17.077], [8.634, 6.808, 21.209], [10.389, 8.222, 20.722], [1.571, 6.939, 19.087], [6.511, 1.772, 17.192], [10.386, 9.469, 22.31], [3.566, 9.657, 13.096], [3.387, 5.694, 20.922], [6.884, 6.601, 13.562], [9.084, 4.439, 18.547], [1.636, 6.808, 21.207], [0.288, 4.842, 16.43], [9.662, 2.4, 16.697], [1.442, 1.65, 18.945], [8.636, 8.177, 22.68], [8.636, 0.118, 22.738], [10.263, 8.765, 18.631], [8.476, 9.635, 18.858], [5.205, 9.947, 15.156], [10.387, 2.969, 20.729], [6.772, 8.384, 18.613], [0.04, 5.873, 18.224], [5.038, 0.225, 16.907], [5.134, 2.072, 19.237], [5.137, 1.558, 21.208], [3.387, 8.221, 20.724], [1.636, 5.367, 22.734], [5.136, 5.368, 22.735], [8.356, 0.564, 17.174], [1.636, 1.558, 21.21], [8.637, 2.927, 22.684], [4.529, 3.598, 13.032], [3.252, 9.55, 16.846], [8.632, 5.367, 22.737], [6.884, 5.694, 20.921], [1.496, 4.204, 18.595], [6.89, 8.222, 20.723], [1.636, 8.176, 22.678], [6.888, 0.446, 20.921], [1.637, 0.117, 22.736], [3.435, 8.164, 18.479], [10.385, 4.222, 22.313], [6.506, 7.173, 16.125], [5.22, 7.074, 19.13], [8.883, 6.096, 15.219], [8.638, 1.559, 21.212], [10.384, 5.694, 20.923], [6.138, 9.421, 12.92], [10.475, 7.541, 17.0], [10.34, 2.883, 18.597], [3.098, 2.608, 13.94], [7.259, 4.112, 16.64], [2.584, 3.928, 15.377], [8.507, 1.849, 19.004], [4.882, 4.069, 17.784], [7.318, 1.996, 11.836], [3.378, 1.61, 17.344], [8.304, 10.272, 13.656], [5.479, 3.551, 15.916]]}, "structure_after_r2SCAN": {"cell_angstrom": [10.5, 10.5, 28.0], "elements": "O O O O O O Si O O O O O Si Si O O Si O O Si O O Si Si O O O Si O Si Si O O O O O Si O O O Si O O Si Si Si O Si Si Si Si Si O O Si Si O O O O O Si O O Si O O O O O O O Hf O Hf Hf O Hf Hf Hf O Hf O O O O O O O Hf Hf O Hf Hf O O O O Hf O O O Hf O O O O Hf O O O O O Hf O O O Hf Hf Hf O Hf O O O Hf Hf O O O O O O O O O O Hf Hf O O O Hf O O O Sn Sn O O O O O O Sn Sn", "tags": "110111010000111101000011111101010110011010100010111110011111100110000001211121212222122121212111212211212112111221112111122221221122122221211122111111111111", "positions_angstrom": [[9.567, 3.629, 11.721], [4.561, 2.075, 15.069], [5.738, 10.232, 6.375], [9.826, 1.057, 13.398], [1.675, 3.017, 12.373], [1.265, 10.516, 12.132], [6.43, 6.566, 7.603], [10.419, 7.518, 12.503], [1.25, 0.537, 7.488], [0.655, 1.933, 5.368], [3.642, 8.702, 6.813], [6.142, 5.999, 9.125], [4.818, 6.939, 15.518], [5.175, 6.897, 10.065], [10.04, 1.387, 9.186], [6.35, 0.076, 10.334], [0.728, 7.141, 8.004], [2.286, 1.928, 9.481], [9.621, 7.134, 5.457], [8.644, 1.46, 8.342], [10.139, 5.967, 7.761], [3.02, 0.403, 5.695], [0.756, 0.383, 13.632], [1.265, 5.051, 15.041], [4.886, 9.74, 18.482], [1.6, 9.709, 18.556], [6.155, 8.052, 10.626], [0.512, 4.126, 12.29], [0.461, 9.756, 5.262], [4.761, 9.283, 13.772], [0.999, 1.764, 8.524], [1.071, 5.456, 11.536], [2.16, 6.698, 7.352], [0.733, 7.286, 9.657], [4.543, 6.124, 11.304], [4.944, 6.432, 6.889], [1.363, 0.512, 5.871], [7.521, 2.28, 9.237], [8.277, 9.544, 11.756], [7.773, 0.113, 8.116], [3.685, 1.09, 9.636], [8.379, 9.39, 5.946], [7.013, 4.528, 11.58], [7.14, 9.61, 7.003], [4.124, 10.233, 6.752], [3.674, 7.267, 7.524], [7.782, 0.92, 15.092], [10.28, 2.947, 6.352], [0.929, 7.085, 11.286], [6.738, 9.36, 11.298], [2.55, 9.621, 11.764], [8.017, 3.445, 12.203], [7.918, 3.605, 13.827], [0.056, 8.493, 7.408], [9.87, 8.713, 5.956], [6.504, 1.682, 10.362], [4.456, 7.74, 14.142], [2.245, 8.058, 11.542], [1.779, 1.263, 14.603], [10.176, 10.541, 17.018], [0.174, 4.446, 13.914], [9.252, 5.818, 6.405], [8.962, 2.128, 6.89], [4.912, 2.07, 10.147], [7.527, 7.228, 14.708], [9.746, 4.379, 5.761], [3.961, 7.389, 9.119], [6.796, 8.162, 7.666], [7.65, 5.815, 6.81], [4.055, 0.388, 8.246], [0.745, 3.134, 7.668], [3.381, 10.318, 10.581], [5.0, 7.062, 21.025], [8.735, 7.292, 18.84], [1.671, 0.511, 17.014], [5.568, 5.271, 12.687], [4.999, 3.178, 22.498], [6.668, 3.37, 18.444], [3.249, 4.474, 22.128], [8.898, 4.17, 15.451], [1.5, 3.179, 22.5], [6.751, 9.725, 22.126], [10.25, 0.695, 20.74], [6.749, 3.224, 20.544], [1.562, 6.564, 14.67], [5.002, 8.43, 22.496], [4.999, 0.37, 22.55], [4.96, 5.421, 14.865], [3.247, 3.223, 20.543], [3.174, 3.321, 18.448], [3.25, 9.725, 22.126], [8.403, 8.612, 14.514], [6.747, 4.474, 22.128], [-0.066, 7.724, 14.533], [3.792, 7.156, 16.701], [0.632, 9.536, 14.537], [3.25, 0.696, 20.736], [6.756, 9.883, 16.943], [8.497, 7.06, 21.026], [10.253, 8.475, 20.539], [1.415, 7.186, 18.907], [6.403, 1.98, 17.027], [10.25, 9.722, 22.127], [3.467, 9.871, 13.068], [3.251, 5.947, 20.739], [6.823, 6.712, 13.388], [8.955, 4.654, 18.338], [1.499, 7.06, 21.024], [0.197, 5.024, 16.275], [9.579, 2.589, 16.542], [1.305, 1.876, 18.766], [8.5, 8.429, 22.497], [8.499, 0.371, 22.555], [10.164, 8.985, 18.444], [8.381, 9.868, 18.709], [5.187, 10.077, 15.04], [10.25, 3.222, 20.546], [6.683, 8.58, 18.446], [-0.081, 6.079, 18.056], [4.93, 0.424, 16.746], [5.01, 2.315, 19.053], [5.001, 1.811, 21.025], [3.251, 8.474, 20.541], [1.499, 5.62, 22.551], [4.999, 5.62, 22.552], [8.253, 0.761, 17.027], [1.499, 1.81, 21.028], [8.501, 3.18, 22.501], [4.51, 3.631, 12.971], [3.14, 9.76, 16.635], [8.496, 5.62, 22.554], [6.748, 5.946, 20.738], [1.37, 4.433, 18.446], [6.753, 8.475, 20.54], [1.499, 8.429, 22.495], [6.752, 0.698, 20.738], [1.5, 0.37, 22.553], [3.324, 8.39, 18.275], [10.248, 4.474, 22.13], [6.402, 7.335, 15.943], [5.104, 7.298, 18.949], [8.781, 6.252, 15.081], [8.501, 1.812, 21.029], [10.247, 5.947, 20.74], [6.049, 9.562, 12.79], [10.362, 7.728, 16.806], [10.224, 3.106, 18.428], [3.017, 2.693, 13.831], [7.146, 4.305, 16.458], [2.49, 4.047, 15.239], [8.38, 2.085, 18.831], [4.751, 4.275, 17.574], [7.296, 1.996, 11.799], [3.247, 1.799, 17.203], [8.2, 10.431, 13.522], [5.387, 3.686, 15.745]]}, "run_times": ["melt and quench of 2 cells with the learned potential PET-MAD, 64 runs (156 atoms): 2,024 to 5,084 s each on 4 vCPUs (AMD EPYC, Intel Xeon).", "r²SCAN relaxation, 128 runs (156 atoms): 91 to 918 s each on 16 vCPUs (AMD EPYC, Intel Xeon).", "HSE06 single point, 4 runs (156 atoms): 401 to 711 s each on 16 vCPUs (AMD EPYC, Intel Xeon)."]}